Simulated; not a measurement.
{"formula": "SrCa(CO3)2", "space_group": "Pmc2_1", "property": "band gap", "method": {"name": "HSE06, without phonons or spin–orbit coupling, but for the values that name the coupling", "program": "dft"}, "notes": ["HSE06's band edges were sought on its k-mesh, at points where the ground state's bands lie at or near their edges, and where its own levels pointed to a narrower gap. So a place that symmetry doesn't fix is usually taken from those bands, and is only rough.", "Coordinates of k are in the reciprocal axes of the conventional cell."], "structure": {"cell": {"a": 5.246, "b": 6.392, "c": 7.344}, "sites": [["Sr", "2a", 0, 0.1115, 0], ["Ca", "2b", 0.5, 0.4824, 0.2946], ["C", "2a", 0, 0.414, 0.5834], ["C", "2b", 0.5, 0.0384, 0.3222], ["O", "2a", 0, 0.2437, 0.6702], ["O", "2b", 0.5, 0.1503, 0.881], ["O", "4c", 0.211, 0.4922, 0.0409], ["O", "4c", 0.2884, 0.1373, 0.2967]], "relaxed_in": "r²SCAN", "starting_structure": "a calculated one from the Materials Project"}, "values": {"band_gap_eV": 6.79, "gap_type": "indirect", "valence_top_at": "near k = (0, 0.33, 0)", "conduction_bottom_at": "Γ", "least_direct_gap_eV": 6.85, "least_direct_gap_at": "near k = (0, 0.13, 0)", "band_gap_with_spin_orbit_eV": 6.78}, "ground_state": {"method": "r²SCAN", "program": "dft", "energy_above_hull_meV_per_atom": 3, "band_gap_eV": 5.5, "magnetic_order": "none"}, "notes_on_the_results": {"notes": ["The gap with spin–orbit coupling is HSE06's, less the 0.01 eV that the coupling takes from the gap in r²SCAN on this structure."], "on_the_method": {"known_error": "In our tests on 19 crystals other than halides to which it gave over 6 eV, HSE06 missed the measured gap, mostly an edge of absorption, by 0.65 eV on average, and was usually too narrow."}}, "run_times": {"this_property": ["HSE06 single point with band energies (20 atoms, 24 k-points, bands at 2 k-points): 30 s on 16 vCPUs (AMD EPYC).", "r²SCAN+SOC single point with band energies (20 atoms, 54 k-points, with a search for the band edges): 2.5 min on 16 vCPUs (AMD EPYC).", "Together these used 48 vCPU-minutes.", "Of these, the runs added for a study of the band edges with spin–orbit coupling used 40 vCPU-minutes."]}}